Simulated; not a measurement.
{"formula": "MgPt7Ge2", "space_group": "I4/mmm", "property": "Bader charges", "method": {"name": "r²SCAN, with Bader's analysis of the density", "program": "our DFT code", "known_error": "In our tests on over 100 crystals, our DFT code's and VASP's mean charges of an element differed by 0.01 e in the median, and by about 0.3 e at most, in perchlorates, where our DFT code's match a calculation with all the electrons."}, "notes": ["Sites are numbered by element in the order of the structure's list, and are given only where an element's atoms differ by 0.05 e or more.", "A Bader charge is not an oxidation state: in a salt it's usually smaller, and in an alloy it also counts how the atoms share the space.", "Our own script averages the atoms' charges, and gives any maximum of the density on a bond between two like atoms of a non-metal or metalloid to those atoms.", "Electrons between the atoms, as in an electride, count as an atom's unless the density has a maximum there.", "The values leave out spin–orbit coupling."], "values": {"mean_charges_e": {"Mg": 1.67, "Pt": -0.48, "Ge": 0.85}, "charges_of_unlike_sites_e": {"Pt1": -0.55, "Pt2": -0.4, "Pt3": -0.51}, "mean_basin_volumes_Å3": {"Mg": 5.0, "Pt": 19.1, "Ge": 10.7}}, "structure": {"cell": {"a": 4.008, "c": 19.96}, "sites": [["Mg", "2a", 0, 0, 0], ["Pt", "2b", 0, 0, 0.5], ["Pt", "4d", 0, 0.5, 0.25], ["Pt", "8g", 0, 0.5, 0.0986], ["Ge", "4e", 0, 0, 0.3271]], "relaxed_in": "r²SCAN", "starting_structure": "a calculated one from the Alexandria database"}, "ground_state": {"method": "r²SCAN", "program": "our DFT code", "energy_above_hull_meV_per_atom": 0, "magnetic_order": "none"}, "run_times": {"this_property": ["Our DFT code, r²SCAN single point with Bader charges (10 atoms, 576 k-points): 30 s on 4 vCPUs (AMD EPYC)."]}}